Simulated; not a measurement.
{"material": "amorphous Zn₇₄In₁₃W₁₃ oxide", "family": "amorphous oxide semiconductors", "design": {"base": "Zn", "second": "W", "second_percent": 13, "third": "In", "third_percent": 13, "fourth": null, "fourth_percent": 0}, "nominal_atomic_percent": {"In": 5.59, "O": 56.99, "W": 5.59, "Zn": 31.83}, "method": "One cell of this glass, which learned potentials quenched from the melt and DFT then relaxed. One cell's values scatter about the glass's. Springs kept the hot anions from pairing. So fast a quench leaves more disorder than a real glass has, and the composition may really crystallise or unmix. VASP then calculated the cells in r²SCAN+rVV10 at one k-point, without spin. A learned potential proposes how the ions follow a strain or a field, and directions in which it slides are pinned. That can leave one cell's modulus a fifth too high. The moduli are Voigt's averages, an upper bound. Neighbours are counted within 1.32 times the cation's usual distance to its three nearest anions, and their means are over the cations. The mean bond length averages each kind of bond's median. The formation energy is from the elements' crystals and molecules, with no correction. The electrons' responses are plain r²SCAN's. The spectrum is of independent electrons on a finer mesh, with the empty bands raised by HSE06's shift. Tauc's line is fitted where α is 30,000 to 200,000 per cm, and no gap is given where it ends well below the cells' lowest transitions. The index is at 633 nm, from ε∞ in a finite field, with that spectrum's dispersion.", "check_against_measurements": {"summary": "Against measurements on dense films and bulk glasses of oxides and oxynitrides, this method's mean error, and its root-mean-square error in a change, were: density 1% low and 5% (45 cases); Young's modulus 18% low and 21% (29 cases); index 1% high and 3% (34 cases); dielectric constant κ 3% low and 37% (76 cases); Tauc gap 13% low and 23% (31 cases, and 1 with no value). Over amorphous materials of all sorts, they were 1% high and 2% for 50 bond lengths, and 1% high and 13% for 53 coordination numbers. No formation energy or thermal conductivity was compared.", "properties": {"density": {"bar": "met", "least_change_taken_as_resolved": "12%"}, "Young's modulus": {"bar": "missed, with an error in a change of 21% (23% among films), against a bar of 11% and 64% for predicting no change", "least_change_taken_as_resolved": "26%"}, "refractive index": {"bar": "missed, with an error in a change of 4.1% among films, against a bar of 3.5% and 19% for predicting no change", "least_change_taken_as_resolved": "7%"}, "dielectric constant κ": {"bar": "missed, with an error in a change of 37% (45% among films), against a bar of 15% and 90% for predicting no change", "least_change_taken_as_resolved": "57%"}, "mean bond length": {"bar": "missed, with an error in a change of 2.7% among films, against a bar of 2% and 22% for predicting no change", "least_change_taken_as_resolved": "4%"}, "mean coordination number": {"bar": "missed, with an error in a change of 13% (15% among films), against a bar of 10% and 69% for predicting no change", "least_change_taken_as_resolved": "17%"}}}, "atoms_in_the_cell": {"In": 6, "O": 59, "W": 6, "Zn": 32}, "density_g_per_cm3": 6.341, "youngs_modulus_gpa": 95.964, "mean_coordination": 4.659, "mean_bond_length_angstrom": 2.006, "formation_energy_ev_per_atom": -1.756, "bulk_modulus_gpa": 99.041, "shear_modulus_gpa": 35.847, "failures": [], "structure_from_the_learned_potential": {"cubic_cell_side_angstrom": 10.846, "positions_angstrom": {"In": [[9.213, 3.554, 2.192], [7.564, 1.17, 7.913], [5.328, 6.932, 9.492], [0.722, 0.892, 8.265], [6.407, 9.053, 2.415], [9.89, 8.902, 7.031]], "O": [[7.028, 2.891, 9.136], [2.317, 6.442, 1.666], [5.188, 9.587, 4.022], [7.835, 10.201, 3.604], [3.082, 0.467, 5.373], [7.692, 8.847, 0.621], [5.731, 2.549, 1.086], [9.008, 2.428, 0.392], [0.871, 1.396, 0.897], [5.63, 0.241, 7.387], [0.735, 1.238, 3.696], [3.667, 5.642, 6.204], [4.225, 10.737, 10.484], [9.569, 4.905, 8.559], [10.161, 10.557, 1.826], [9.348, 8.26, 5.093], [7.654, 0.235, 9.831], [1.111, 9.457, 3.564], [4.677, 8.102, 1.318], [0.911, 2.592, 9.567], [4.422, 5.744, 0.097], [7.146, 2.67, 6.356], [1.138, 5.108, 6.634], [0.427, 7.861, 8.367], [8.291, 10.483, 6.582], [4.328, 3.065, 6.876], [7.257, 6.468, 10.328], [8.332, 5.266, 6.248], [8.956, 5.235, 1.014], [9.753, 7.58, 2.351], [4.656, 4.89, 2.494], [6.072, 5.672, 7.935], [2.997, 4.576, 8.674], [6.059, 0.113, 1.619], [8.261, 8.124, 8.128], [9.791, 7.541, 10.59], [9.661, 1.96, 8.009], [6.114, 7.974, 5.999], [9.649, 2.907, 5.5], [1.503, 9.179, 0.98], [3.895, 7.098, 3.812], [1.583, 2.61, 6.929], [5.21, 1.782, 4.124], [0.871, 6.377, 3.976], [2.912, 0.433, 2.177], [0.498, 3.692, 2.058], [7.875, 2.677, 3.509], [5.561, 8.907, 9.092], [6.199, 4.61, 4.849], [7.13, 7.011, 2.316], [2.712, 3.689, 4.567], [2.617, 8.341, 6.129], [3.013, 3.167, 0.611], [3.136, 7.646, 9.579], [0.96, 4.994, 10.586], [0.183, 10.624, 6.428], [10.318, 10.37, 9.522], [9.015, 4.887, 3.828], [2.311, 10.402, 8.408]], "W": [[2.778, 4.191, 6.97], [8.329, 6.918, 0.918], [7.956, 3.898, 5.142], [1.072, 0.09, 2.367], [1.285, 3.224, 0.351], [4.028, 6.566, 2.137]], "Zn": [[1.951, 6.631, 5.53], [8.599, 9.212, 9.756], [5.662, 6.074, 6.027], [4.089, 0.22, 3.694], [2.268, 8.476, 8.05], [0.893, 7.716, 2.372], [7.481, 9.162, 5.174], [9.612, 1.063, 5.945], [9.471, 9.303, 3.204], [2.594, 5.898, 10.146], [4.863, 1.341, 6.008], [8.987, 3.324, 9.457], [7.084, 1.835, 0.025], [8.039, 6.124, 8.114], [0.44, 8.864, 10.25], [6.59, 9.145, 7.52], [4.662, 3.64, 4.04], [3.249, 9.15, 0.113], [10.478, 3.786, 7.082], [5.012, 4.094, 0.595], [9.761, 0.667, 0.126], [1.926, 1.98, 5.075], [4.175, 10.695, 8.556], [4.381, 1.17, 1.056], [9.717, 6.604, 4.176], [1.404, 4.604, 3.515], [4.346, 8.479, 5.27], [5.958, 3.726, 7.788], [6.136, 10.055, 10.617], [10.659, 6.225, 9.387], [1.719, 9.944, 5.449], [6.822, 1.113, 3.146]]}}, "structure_relaxed_by_dft": {"cubic_cell_side_angstrom": 10.813, "positions_angstrom": {"In": [[9.207, 3.521, 2.199], [7.559, 1.173, 7.895], [5.339, 6.934, 9.479], [0.705, 0.899, 8.226], [6.421, 9.026, 2.414], [9.865, 8.888, 7.026]], "O": [[7.021, 2.888, 9.117], [2.313, 6.452, 1.672], [5.255, 9.578, 4.058], [7.863, 10.189, 3.591], [3.086, 0.412, 5.357], [7.671, 8.818, 0.628], [5.729, 2.568, 1.14], [9.006, 2.404, 0.407], [0.922, 1.395, 0.884], [5.63, 0.256, 7.378], [0.725, 1.193, 3.654], [3.637, 5.61, 6.186], [4.222, 10.779, 10.441], [9.542, 4.884, 8.546], [10.108, 10.514, 1.738], [9.315, 8.234, 5.098], [7.661, 0.252, 9.834], [1.014, 9.397, 3.526], [4.668, 8.127, 1.31], [0.857, 2.601, 9.535], [4.427, 5.767, 0.119], [7.116, 2.651, 6.336], [1.113, 5.065, 6.617], [0.443, 7.816, 8.313], [8.253, 10.446, 6.562], [4.311, 3.028, 6.872], [7.275, 6.459, 10.263], [8.343, 5.242, 6.232], [8.924, 5.181, 0.992], [9.697, 7.546, 2.339], [4.609, 4.882, 2.509], [6.037, 5.655, 7.923], [2.976, 4.548, 8.663], [6.027, 0.108, 1.634], [8.238, 8.081, 8.086], [9.78, 7.518, 10.564], [9.617, 1.952, 7.975], [6.085, 7.954, 6.013], [9.63, 2.898, 5.457], [1.512, 9.175, 0.957], [3.909, 7.124, 3.806], [1.588, 2.561, 6.913], [5.184, 1.777, 4.1], [0.849, 6.342, 3.978], [2.919, 0.375, 2.166], [0.516, 3.667, 2.054], [7.848, 2.668, 3.511], [5.56, 8.911, 9.092], [6.17, 4.612, 4.845], [7.067, 6.964, 2.286], [2.693, 3.644, 4.587], [2.599, 8.314, 6.105], [3.037, 3.139, 0.568], [3.153, 7.653, 9.541], [0.972, 5.009, 10.572], [0.179, 10.597, 6.385], [10.269, 10.299, 9.42], [8.964, 4.876, 3.799], [2.292, 10.39, 8.413]], "W": [[2.762, 4.142, 6.955], [8.332, 6.88, 0.934], [7.914, 3.885, 5.122], [1.057, 0.081, 2.273], [1.291, 3.23, 0.341], [4.031, 6.575, 2.13]], "Zn": [[1.921, 6.604, 5.535], [8.553, 9.113, 9.723], [5.608, 6.071, 6.023], [4.088, 0.195, 3.672], [2.28, 8.472, 8.017], [0.884, 7.67, 2.373], [7.436, 9.144, 5.149], [9.567, 1.048, 5.869], [9.524, 9.293, 3.249], [2.598, 5.912, 10.097], [4.863, 1.322, 5.972], [9.001, 3.309, 9.458], [7.053, 1.885, 0.038], [8.007, 6.089, 8.117], [0.457, 8.838, 10.198], [6.574, 9.147, 7.508], [4.634, 3.63, 4.036], [3.271, 9.173, 0.113], [10.412, 3.791, 7.045], [4.972, 4.095, 0.621], [9.572, 0.577, 0.064], [1.904, 1.918, 5.048], [4.155, 10.701, 8.523], [4.354, 1.213, 1.075], [9.667, 6.579, 4.191], [1.398, 4.576, 3.537], [4.328, 8.486, 5.274], [5.93, 3.714, 7.78], [6.119, 10.06, 10.604], [10.647, 6.205, 9.338], [1.677, 9.885, 5.36], [6.813, 1.104, 3.152]]}}, "run_times": ["melt and quench on the learned potential PET-MAD-S 1.6 (with VASP's single points, to correct its pressure), 6 runs (97 to 103 atoms): 2,407 to 4,233 s each on 16 vCPUs (AMD EPYC).", "r²SCAN+rVV10 relaxation in VASP, 6 runs (97 to 103 atoms): 989 to 5,513 s each on 16 vCPUs (AMD EPYC).", "r²SCAN response to a field in VASP, 4 runs (97 to 103 atoms): 1,539 to 3,744 s each on 16 vCPUs (AMD EPYC, Intel Xeon).", "r²SCAN+rVV10 force constants in VASP, 4 runs (97 to 103 atoms): 1,590 to 3,083 s each on 16 vCPUs (AMD EPYC, Intel Xeon).", "r²SCAN+rVV10 elastic constants in VASP, 5 runs (97 to 103 atoms): 2,799 to 4,880 s each on 16 vCPUs (AMD EPYC, Intel Xeon).", "HSE06 levels in VASP, 4 runs (97 to 103 atoms): 286 to 500 s each on 16 vCPUs (AMD EPYC).", "r²SCAN optical spectrum in VASP, 4 runs (97 to 103 atoms): 1,421 to 2,012 s each on 16 vCPUs (AMD EPYC).", "r²SCAN+rVV10 elastic constants in VASP, with no result: 2,646 s on 16 vCPUs (AMD EPYC)."]}